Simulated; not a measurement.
{"material": "amorphous SiO₂/largely crystalline HfO₂ with an oxide layer of 75% Ge and 25% Nb", "family": "dipole layers between amorphous silica and largely crystalline hafnia", "design": {"dopant": "Nb", "codopant": "Ge", "share": 75}, "added_cations_1e14_per_cm2": {"Ge": 5.44, "Nb": 1.81}, "method": "Learned potentials made this structure. NEP89 quenched the two films, and PET-MAD relaxed them, and then, with every mass set to 25 u, melted the middle of the stack at 5000 K, held it at 3200 K for 4.5 ps, cooled it to 1400 K in 9 ps and then to 100 K, and relaxed it. r²SCAN at 500 eV (PAW, Γ point, dipole correction) then relaxed it for up to 12 steps, towards 0.12 eV/Å. Atoms tagged 0 stayed where the potentials put them, and those tagged 2 moved as one body. The undoped stacks' and crystalline oxides' values were calculated beforehand in the DFT code, with the same PAW files. A threshold shift is the vacuum step of a blank, which is the same stack with a layer of HfO₂, less this stack's.", "check_against_measurements": "This method missed its check: for six elements, differences between mean shifts were 0.32 V off, where 0.25 was allowed and predicting no change gives 0.44. That supports a large change's direction, and not its size. The other quantities are unchecked. No measured shift was compared for Ge. No measured shift was compared for Nb.", "limits": "There is no silicon channel, gate metal or fixed charge, and the layer was put at the interface by hand. The potentials have no explicit long-range electrostatics. PET-MAD's energies favour large dipoles more than r²SCAN's do, so it probably exaggerates differences between layers. The slab's free faces can set its gap. The melt's height is fixed by an assumed volume for each oxide, which the added thickness mostly repeats.", "note": "This is one small glass. Its step scatters from glass to glass by 0.6 to 1.2 V, depending on the layer, so only the mean of many is a prediction. A state's shares are as the DFT code divides it among the atoms, and another division would give other shares.", "zero_of_the_shifts": "The blank only adds HfO₂ to HfO₂, which should shift nothing, yet its vacuum step lies 0.26 ± 0.05 V from that of the stack with no layer, for an unknown cause. So the zero of these shifts is unsure by about that much, and those from the blank were mostly more negative than the measured ones. This layer's mean shift is negative from the blank and positive from the stack with no layer, so the calculation doesn't show which way it moves a threshold.", "threshold_shift_of_all_cells_V": {"mean": -0.084, "standard_error": 0.078, "cells": 128, "mean_from_the_stack_with_no_layer": 0.18}, "r2SCAN": {"vacuum_step_hafnia_less_silica_eV": -0.053, "slab_gap_eV": 2.681, "highest_filled_state_shares": {"Si": 0.0, "O": 0.95, "Hf": 0.05, "Ge": 0.0, "Nb": 0.0}, "lowest_empty_state_shares": {"Si": 0.05, "O": 0.55, "Hf": 0.0, "Ge": 0.33, "Nb": 0.07}, "threshold_shift_V": -1.426, "largest_force_left_eV_per_angstrom": 0.105, "dopants": {"Ge": {"effective_coordination_number": 3.91, "oxygen_bond_angstrom": 1.754, "share_of_its_oxygens_on_Si": 0.35, "share_of_its_oxygens_on_Hf": 0.4}, "Nb": {"effective_coordination_number": 4.98, "oxygen_bond_angstrom": 1.948, "share_of_its_oxygens_on_Si": 0.09, "share_of_its_oxygens_on_Hf": 0.82}}, "Si_O_Si_bridges": 44, "oxygens_on_one_Si": 8, "O_O_bonds": 0}, "structure_from_the_learned_potentials": {"cell_angstrom": [10.5, 10.5, 29.0], "elements": "Si O Si O O O O O O Si O O Si O O O Si O O O Si O O O Si O O O O O Si O Si Si Si Si Si Si O O O O O Si Si O O O Si O O Si O Si Si O O Si O Si O O O O Si O O O O O Si O O Hf O O O O O O O O Hf Hf O Hf O O Hf O O O O O O O O O Hf Hf Hf Hf Hf Hf Hf O Hf O O O O O Hf Hf Hf Hf O O O Hf O O O Hf O O O Hf O O O O O Hf Hf O O O O Hf O Hf O O Ge O O O O O Nb O O O Nb O Ge Ge Ge O Ge O O O O Ge O O O", "tags": "0010100110000100011111110000010100001110001101101101011001100100011011102112212211121121212121122212121112211112112122112222112222121221121212211111111111111111111111111", "positions_angstrom": [[4.132, 8.754, 5.771], [2.688, 8.373, 5.069], [10.352, 9.088, 11.636], [7.721, 10.191, 6.132], [7.67, 8.605, 13.948], [3.812, 10.216, 6.379], [1.936, 1.716, 5.89], [4.267, 3.022, 10.03], [6.365, 9.071, 11.688], [5.612, 3.394, 6.483], [0.353, 2.418, 7.979], [10.269, 0.332, 6.485], [8.254, 7.881, 8.307], [9.502, 2.518, 10.179], [8.756, 3.938, 7.742], [3.432, 5.638, 8.189], [9.342, 2.672, 8.573], [2.536, 1.241, 10.738], [3.934, 9.574, 12.106], [6.726, 2.744, 10.673], [6.737, 7.925, 12.826], [7.664, 7.449, 9.71], [8.304, 1.475, 12.292], [1.306, 6.059, 9.592], [0.407, 1.832, 6.441], [3.043, 1.366, 8.159], [9.001, 9.326, 8.289], [4.945, 4.82, 6.06], [0.233, 7.231, 5.391], [10.349, 7.824, 10.668], [9.237, 6.753, 5.829], [3.18, 7.998, 9.808], [8.638, 3.799, 6.115], [2.546, 6.866, 8.814], [3.883, 5.871, 6.634], [1.753, 7.31, 5.917], [0.037, 6.195, 10.596], [6.881, 2.231, 12.223], [4.882, 0.386, 10.041], [9.83, 2.774, 5.614], [2.514, 5.866, 5.739], [5.71, 3.415, 8.087], [0.414, 1.484, 12.206], [1.864, 0.786, 12.108], [7.04, 8.724, 5.913], [9.448, 10.148, 15.309], [1.504, 9.567, 11.775], [8.46, 1.379, 8.095], [5.766, 3.626, 9.698], [9.621, 10.296, 10.866], [4.424, 7.41, 6.659], [9.175, 8.779, 14.554], [5.634, 8.903, 5.109], [7.583, 6.08, 10.547], [9.561, 1.371, 11.325], [9.16, 6.843, 7.452], [8.917, 5.226, 5.402], [3.716, 1.517, 9.663], [9.096, 5.481, 10.276], [3.354, 1.25, 6.59], [6.888, 8.104, 7.435], [2.839, 6.696, 12.155], [7.098, 3.296, 5.818], [4.581, 2.198, 6.079], [8.854, 0.055, 7.245], [2.535, 1.189, 13.512], [5.731, 1.071, 12.436], [1.863, 7.658, 7.536], [9.519, 7.559, 15.546], [7.368, 6.624, 12.065], [5.298, 10.292, 11.528], [8.114, 7.74, 5.166], [9.145, 1.498, 23.876], [6.93, 1.52, 18.688], [8.095, 10.234, 17.898], [6.336, 1.496, 23.927], [9.146, 5.0, 23.874], [7.906, 7.05, 17.758], [1.406, 3.247, 22.115], [3.901, 8.496, 23.878], [3.214, 10.167, 18.097], [5.92, 8.59, 16.553], [2.008, 1.562, 18.14], [10.44, 10.245, 23.503], [5.334, 1.542, 20.141], [4.498, 3.493, 19.889], [3.896, 1.503, 23.872], [8.681, 2.441, 18.01], [7.774, 1.497, 22.404], [5.918, 3.237, 18.387], [3.937, 6.746, 21.918], [1.71, 5.045, 16.609], [9.152, 8.498, 23.877], [3.297, 3.41, 18.189], [3.669, 3.616, 15.031], [3.893, 5.0, 23.878], [6.335, 4.996, 23.928], [3.931, 3.254, 21.918], [4.851, 3.147, 16.646], [5.19, 6.747, 23.503], [4.027, 6.758, 19.856], [2.525, 4.998, 22.402], [9.325, 3.345, 19.803], [9.181, 6.562, 19.68], [1.513, 8.765, 18.501], [6.656, 3.247, 22.114], [10.443, 6.747, 23.499], [0.704, 2.94, 18.88], [5.897, 1.452, 16.451], [5.736, 10.336, 18.416], [8.056, 1.746, 20.319], [9.182, 3.246, 21.92], [1.501, 4.856, 18.651], [9.549, 1.116, 16.639], [7.773, 4.997, 22.403], [4.247, 10.292, 19.898], [9.185, 10.246, 21.919], [1.087, 4.998, 23.925], [8.051, 4.865, 20.201], [4.621, 10.418, 16.584], [1.086, 1.496, 23.931], [6.342, 8.498, 23.929], [6.66, 10.246, 22.111], [5.186, 3.247, 23.501], [9.898, 5.58, 17.835], [1.603, 3.989, 13.58], [6.661, 6.748, 22.117], [5.193, 10.245, 23.502], [1.409, 10.248, 22.115], [3.936, 10.244, 21.92], [10.495, 7.981, 19.348], [9.186, 6.748, 21.917], [0.088, 5.105, 20.104], [2.528, 8.498, 22.403], [2.522, 1.498, 22.404], [2.73, 1.298, 20.067], [0.58, 0.156, 17.952], [1.412, 6.749, 22.109], [0.841, 2.154, 16.108], [10.436, 3.246, 23.504], [7.835, 8.278, 20.064], [7.778, 8.497, 22.405], [1.093, 8.496, 23.926], [2.79, 8.659, 20.258], [7.626, 3.657, 14.959], [1.586, 8.17, 16.633], [5.471, 7.365, 13.675], [10.035, 8.742, 13.148], [0.313, 5.64, 12.072], [1.579, 6.769, 14.465], [2.178, 2.626, 14.798], [6.344, 5.135, 10.033], [8.549, 2.249, 15.316], [3.286, 1.519, 16.363], [7.04, 8.71, 18.416], [6.244, 4.226, 15.815], [2.216, 6.632, 16.128], [4.905, 7.868, 15.258], [1.655, 5.697, 13.155], [5.292, 5.289, 19.82], [2.935, 8.292, 11.518], [2.54, 6.735, 18.493], [2.808, 4.888, 20.293], [5.295, 8.28, 19.433], [8.661, 5.094, 15.182], [8.965, 6.21, 16.492], [4.027, 9.364, 15.02], [3.99, 6.571, 15.963], [6.923, 3.419, 13.304]]}, "structure_after_r2SCAN": {"cell_angstrom": [10.5, 10.5, 29.0], "elements": "Si O Si O O O O O O Si O O Si O O O Si O O O Si O O O Si O O O O O Si O Si Si Si Si Si Si O O O O O Si Si O O O Si O O Si O Si Si O O Si O Si O O O O Si O O O O O Si O O Hf O O O O O O O O Hf Hf O Hf O O Hf O O O O O O O O O Hf Hf Hf Hf Hf Hf Hf O Hf O O O O O Hf Hf Hf Hf O O O Hf O O O Hf O O O Hf O O O O O Hf Hf O O O O Hf O Hf O O Ge O O O O O Nb O O O Nb O Ge Ge Ge O Ge O O O O Ge O O O", "tags": "0010100110000100011111110000010100001110001101101101011001100100011011102112212211121121212121122212121112211112112122112222112222121221121212211111111111111111111111111", "positions_angstrom": [[4.132, 8.754, 5.771], [2.688, 8.373, 5.069], [10.299, 9.107, 11.521], [7.721, 10.191, 6.132], [7.545, 8.669, 13.86], [3.812, 10.216, 6.379], [1.936, 1.716, 5.89], [4.23, 3.044, 10.023], [6.302, 9.071, 11.576], [5.612, 3.394, 6.483], [0.353, 2.418, 7.979], [10.269, 0.332, 6.485], [8.254, 7.881, 8.307], [9.488, 2.556, 10.173], [8.756, 3.938, 7.742], [3.432, 5.638, 8.189], [9.342, 2.672, 8.573], [2.472, 1.252, 10.687], [3.872, 9.624, 12.043], [6.709, 2.694, 10.584], [6.662, 7.943, 12.736], [7.625, 7.451, 9.686], [8.255, 1.454, 12.238], [1.288, 6.051, 9.55], [0.407, 1.832, 6.441], [3.043, 1.366, 8.159], [9.001, 9.326, 8.289], [4.945, 4.82, 6.06], [0.233, 7.231, 5.391], [10.318, 7.863, 10.519], [9.237, 6.753, 5.829], [3.173, 7.998, 9.797], [8.638, 3.799, 6.115], [2.546, 6.866, 8.814], [3.883, 5.871, 6.634], [1.753, 7.31, 5.917], [-0.01, 6.226, 10.511], [6.841, 2.222, 12.151], [4.848, 0.411, 9.992], [9.83, 2.774, 5.614], [2.514, 5.866, 5.739], [5.71, 3.415, 8.087], [0.372, 1.475, 12.189], [1.826, 0.785, 12.067], [7.04, 8.724, 5.913], [9.353, 10.261, 15.084], [1.45, 9.568, 11.732], [8.46, 1.379, 8.095], [5.735, 3.624, 9.69], [9.61, 10.342, 10.755], [4.424, 7.41, 6.659], [9.066, 8.853, 14.418], [5.634, 8.903, 5.109], [7.552, 6.077, 10.52], [9.53, 1.383, 11.298], [9.16, 6.843, 7.452], [8.917, 5.226, 5.402], [3.683, 1.538, 9.66], [9.055, 5.492, 10.186], [3.354, 1.25, 6.59], [6.888, 8.104, 7.435], [2.781, 6.704, 12.109], [7.098, 3.296, 5.818], [4.581, 2.198, 6.079], [8.854, 0.055, 7.245], [2.52, 1.227, 13.434], [5.689, 1.074, 12.383], [1.863, 7.658, 7.536], [9.4, 7.682, 15.459], [7.342, 6.642, 12.022], [5.252, 10.303, 11.47], [8.114, 7.74, 5.166], [8.973, 1.512, 23.669], [6.788, 1.523, 18.504], [7.938, 10.238, 17.687], [6.164, 1.51, 23.719], [8.974, 5.014, 23.666], [7.723, 7.071, 17.555], [1.234, 3.261, 21.907], [3.73, 8.51, 23.67], [3.068, 10.211, 17.898], [5.735, 8.594, 16.377], [1.884, 1.609, 17.958], [10.268, 10.259, 23.296], [5.173, 1.545, 19.941], [4.335, 3.511, 19.697], [3.724, 1.517, 23.665], [8.522, 2.455, 17.819], [7.602, 1.512, 22.196], [5.771, 3.235, 18.211], [3.765, 6.76, 21.71], [1.543, 5.051, 16.4], [8.98, 8.513, 23.67], [3.149, 3.436, 17.988], [3.57, 3.696, 14.886], [3.721, 5.014, 23.67], [6.163, 5.01, 23.72], [3.759, 3.268, 21.71], [4.765, 3.173, 16.465], [5.018, 6.761, 23.296], [3.861, 6.771, 19.652], [2.353, 5.012, 22.194], [9.172, 3.368, 19.62], [9.013, 6.584, 19.494], [1.348, 8.823, 18.318], [6.484, 3.261, 21.906], [10.271, 6.761, 23.291], [0.544, 2.966, 18.672], [5.769, 1.467, 16.214], [5.582, 10.351, 18.208], [7.902, 1.757, 20.117], [9.01, 3.26, 21.712], [1.331, 4.878, 18.449], [9.439, 1.182, 16.468], [7.601, 5.012, 22.196], [4.099, 10.304, 19.704], [9.013, 10.26, 21.712], [0.915, 5.012, 23.717], [7.892, 4.879, 19.981], [4.477, 10.448, 16.387], [0.914, 1.51, 23.723], [6.17, 8.513, 23.721], [6.488, 10.26, 21.904], [5.014, 3.262, 23.294], [9.745, 5.611, 17.637], [1.547, 4.008, 13.382], [6.489, 6.762, 21.909], [5.021, 10.26, 23.294], [1.238, 10.262, 21.908], [3.764, 10.258, 21.713], [10.338, 7.985, 19.119], [9.014, 6.763, 21.71], [-0.072, 5.127, 19.904], [2.357, 8.512, 22.196], [2.35, 1.512, 22.196], [2.574, 1.326, 19.874], [0.435, 0.212, 17.752], [1.24, 6.763, 21.902], [0.726, 2.214, 15.938], [10.264, 3.26, 23.296], [7.67, 8.302, 19.871], [7.606, 8.512, 22.197], [0.921, 8.51, 23.719], [2.621, 8.67, 20.039], [7.549, 3.762, 14.794], [1.454, 8.238, 16.453], [5.36, 7.387, 13.519], [9.9, 8.733, 13.0], [0.202, 5.736, 12.008], [1.369, 6.816, 14.354], [2.088, 2.691, 14.672], [6.305, 5.128, 10.035], [8.491, 2.373, 15.132], [3.164, 1.566, 16.181], [6.875, 8.723, 18.222], [6.166, 4.279, 15.674], [2.056, 6.668, 16.006], [4.733, 7.885, 15.083], [1.553, 5.73, 13.077], [5.128, 5.308, 19.605], [2.895, 8.307, 11.504], [2.39, 6.753, 18.247], [2.645, 4.922, 20.077], [5.13, 8.302, 19.244], [8.522, 5.242, 14.944], [8.828, 6.288, 16.313], [3.869, 9.383, 14.826], [3.817, 6.57, 15.731], [6.852, 3.473, 13.15]]}, "run_times": ["melt and quench of 2 cells with the learned potential PET-MAD, 64 runs (169 atoms): 3,325 to 6,371 s each on 4 vCPUs (AMD EPYC, Intel Xeon).", "r²SCAN relaxation, 128 runs (169 atoms): 109 to 1,990 s each on 16 vCPUs (AMD EPYC, Intel Xeon).", "HSE06 single point, 4 runs (169 atoms): 419 to 728 s each on 16 vCPUs (AMD EPYC, Intel Xeon)."]}